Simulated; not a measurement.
{"formula": "Sr3YCrO6", "space_group": "R-3c", "property": "band gap and magnetic moments under pressure", "method": {"name": "r²SCAN+U (U = 1 eV on Cr), from cells of slightly less and more volume with the shape and atoms relaxed, at 0 K", "program": "dft", "known_error": "In our tests of r²SCAN on nine mostly stiff crystals without moments, the gap's dE/d ln V was on average 1.0 eV from the measured one and its dE/dP 7 meV per GPa, though a soft crystal's error per GPa can be many times that, and those tests say nothing of a magnet's slopes."}, "notes": ["The remaining notes are on the crystal's structure and ground state.", "In our tests on oxides, the gap in r²SCAN with a U missed measured ones by 0.5 eV on average, and was about as often too wide as too narrow.", "r²SCAN+U can choose the wrong magnetic order, or give one to a crystal that really has none."], "values": {"gap_slope_with_pressure_meV_per_GPa": -10.2, "gap_slope_with_log_volume_eV": 1.17, "least_direct_gap_slope_with_log_volume_eV": 1.11, "log_moment_slope_with_log_volume": 0.11, "hydrostatic_bulk_modulus_GPa": 115}, "structure": {"cell": {"a": 9.762, "c": 11.304}, "sites": [["Sr", "18e", 0.3664, 0, 0.25], ["Y", "6a", 0, 0, 0.25], ["Cr", "6b", 0, 0, 0], ["O", "36f", 0.021, 0.1746, 0.3906]], "relaxed_in": "r²SCAN+U (U = 1 eV on Cr)", "starting_structure": "a guess, made by putting other elements into a known structure and scaling its cell"}, "ground_state": {"method": "r²SCAN+U", "program": "dft", "energy_above_hull_meV_per_atom": 0, "band_gap_eV": 3.38, "magnetic_order": "antiferromagnetic"}, "notes_on_the_results": {"notes": ["With 2% less and more volume (steps of 0.02 in ln V), and the shape and atoms relaxed, in the same magnetic order, the pressure changes by +2.40 and −2.19 GPa, which is a bulk modulus of 115 GPa. Each 1% of volume changes a by 0.38% and c by 0.24%.", "The r²SCAN+U gap changes by −24 meV when squeezed and by +23 meV when stretched, so dE/d ln V is 1.17 eV and dE/dP is −10.2 meV per GPa.", "The least direct gap changes by −23 meV when squeezed and by +21 meV when stretched, so its dE/d ln V is 1.11 eV and its dE/dP is −9.6 meV per GPa.", "The integral of the spin density's size, which is 0.29 μB per atom, changes by −0.22% when squeezed and by +0.23% when stretched, so d ln m/d ln V is 0.11."]}, "run_times": {"this_property": ["r²SCAN+U relaxation in a fixed cell, 5 runs (22 atoms, 128 k-points, spin-polarised): from 19 s (1 step) to 35 s (3 steps) on 16 vCPUs (AMD EPYC), summing to 2.2 min.", "r²SCAN+U single point with band energies, 3 runs (22 atoms, 128 k-points, bands at 28 k-points, spin-polarised): 18 to 22 s each on 16 vCPUs (AMD EPYC), summing to 61 s.", "Together these used 51 vCPU-minutes."]}}